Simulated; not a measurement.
{"formula": "Ru2NbAl", "space_group": "Fm-3m", "property": "vacancy", "of": {"defect": "Al vacancy", "charge": 0}, "method": {"name": "r²SCAN supercell, relaxed in a fixed cell", "program": "dft", "known_error": "In 25 pure metals the vacancy's energy was 0.3 eV from the measured one on average and up to 1.1 eV off; no alloy or metallic compound was checked, and of magnetic compounds only two oxides, whose O vacancies were 0.3 and 0.9 eV too high."}, "structure": {"cell": {"a": 6.154}, "sites": [["Ru", "8c", 0.25, 0.25, 0.25], ["Nb", "4a", 0, 0, 0], ["Al", "4b", 0.5, 0.5, 0.5]], "relaxed_in": "r²SCAN", "starting_structure": "a measured one from the Crystallography Open Database"}, "values": {"formation_energy_with_its_atom_put_in_its_element_eV": null, "element_as": null, "change_of_net_moment_muB": null}, "ground_state": {"method": "r²SCAN", "program": "dft", "energy_above_hull_meV_per_atom": 0, "magnetic_order": "none"}, "notes_on_the_results": {"notes": ["Its energy isn't settled. It seems to shift the Fermi level of so small a supercell, which can make its energy far too high. In a supercell of 64 atoms that repeats every 10.7 Å, the calculation gave 4.94 eV for the vacancy, against fcc Al (space group Fm-3m). A lone vacancy's energy in this crystal may be very different, so nothing here counts as a value. A learned potential (PET-OMat) gave DFT its first guess."]}, "run_times": {"this_property": ["The learned potential PET-OMat, relaxations of a supercell with a vacancy (63 atoms, 1 defect position): 20 s on 16 vCPUs (Intel Xeon).", "r²SCAN relaxation in a fixed cell, 2 runs (3×3×3 k-mesh, 4 steps): 14 s (64 atoms) and 15 s (63 atoms) on 16 vCPUs (AMD EPYC).", "r²SCAN single point, 4 runs (63 atoms): from 11 s (3×3×3 k-mesh) to 42 s (6×6×6 k-mesh) on 16 vCPUs (AMD EPYC), summing to 99 s.", "r²SCAN single point, 2 runs (4 atoms): 4 s (432 k-points) and 6 s (3,456 k-points) on 4 vCPUs (AMD EPYC).", "Together these used 40 vCPU-minutes.", "Its runs, timed or not, include those on the perfect crystal, but not any shared ones behind its element's energy."]}}